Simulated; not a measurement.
{"film": "amorphous In–Zn oxide (In:Zn = 1:5)", "defect": "an oxygen vacancy", "method": "Plane-wave PAW DFT in VASP 6.6.1, with the potentials In_d, Ga_d_GW, Zn, O and H, at 450 eV, in a periodic amorphous cell of about 72 metal atoms, made self-consistent at the one k-point (¼, ¼, ¼). Each run begins with a rough one in PBEsol, which in a charged cell gives a BRMIX warning, as it starts from neutral atoms. Every run is a single point at a structure that r²SCAN relaxed in our DFT code, in a cell that a learned potential had quenched. A defect's structure is a minimum from a search about one site. It needn't be the lowest there, nor its charge the stable one. The cell has one defect for about 100 O, and a uniform background cancels any charge. Its O are matched to the perfect film's by the least movement, which also names any vacant site, and a distance from the defect is from the nearest of that site and its H. r²SCAN and LAK are meta-GGAs, and HSE06 is a screened hybrid. A shift is a core electron's binding energy, as XPS sees it, less its element's mean in the perfect cell. An initial-state shift has no hole, and is that of the depth of r²SCAN's 1s level, for the metals too. A shift with the hole comes from the cost in total energy of taking an electron from one atom's O 1s, In 3d, Ga 2p or Zn 2p shell and out of the cell, while the valence electrons relax, without spin, and the atoms and the other core electrons are held. That cost less the 1s level's depth is set against its mean over eight O, or two atoms of that metal, drawn at random from the perfect cell, and the difference is added to the initial-state shift. A defect's cell is aligned with the perfect one on the levels of the half of the atoms that lie furthest from the defect. The atoms described are any hydroxyl's O, the nearest metal to any H on metal and, where electrons are trapped, the nearby metal or pair of metals whose spheres gain most s electrons in r²SCAN. Beside an H, those must also match the metals that hold the electrons in our DFT code. If that leaves no O or no metal, the most changed one is added, which is that within 4 Å whose 1s level the defect moves most, up or down. In, Ga and Zn count as bonded to O within 2.65, 2.35 and 2.5 Å, and to H within 2.45, 2.2 and 2.25, and H to O within 1.3.", "film's_making": "The film is modelled by 6 cubic, periodic and stoichiometric cells of 150 atoms, with no surface and no hydrogen of their own. A learned potential cooled each from a melt, at 30 K/ps from 1,900 to 700 K, at no pressure. Most compositions were cooled more slowly, but those like this one then tend to crystallise. 2 more of this film's cells were dropped for beginning to crystallise. r²SCAN relaxed the cells to zero pressure, though a cube keeps a shear stress of about 1 GPa, and aged them: it put a vacancy (neutral, and +2) or a proton at each O, or a hydride beside each metal atom, relaxed, undid that and relaxed again, and kept any form that was over 0.04 eV lower with no O–O or metal–metal bond. A wider search can still find lower ones. A sputtered or ALD film isn't made so, and its structure may differ.", "known_errors": "An initial-state shift can have the wrong sign beside a defect: in our first 450 or so defects, r²SCAN's hole added 0.4 to 1.0 eV at a hydroxyl, and took 0.3 to 1.0 eV from a metal with trapped electrons, 0.2 ± 0.1 from a hydride's metal and 0.1 ± 0.2 from an O beside a vacancy. Beside a charged defect that was alone, with no free carriers, the shifts would be roughly 0.2 eV higher for each positive charge and lower for each negative one, which can be 100% of them, and that isn't added. The few drawn atoms leave the zero of the shifts with a hole unsure by about 0.04 eV, or 8% of a shift of 0.5 eV. In five defects' cells, a cutoff of 600 eV or four k-points moved r²SCAN's shifts by at most 0.01 eV, or 2% of their mean size. Between gases, such shifts were within about 5% of those of PySCF with all electrons, though each metal had only two or three gases. No larger cell was tried, and no second code has repeated a film.", "lab_check": "Against hydroxyls' measured O 1s shifts in eight crystalline hydroxides and oxyhydroxides, r²SCAN's were 14% (0.16 eV) off on average, mostly too small, which passes our bar of 25%. LAK's and HSE06's were 12% off. In amorphous InGaZnO₄, ZnGa₂O₄ and ZnAl₂O₄, seven separations of O 1s from a metal's line, less the same in that metal's own oxide, were 92% (0.23 eV) off in r²SCAN, which misses that bar, though the sources themselves scatter by 0.1 to 0.3 eV. The shifts of metal–metal bonds in GaSe and InSe had the right sign and were 33% too small, but are too few for a test. No shift at a vacancy or a hydride was checked.", "series": "XPS shifts: oxygen vacancies in amorphous In–Zn oxide (In:Zn = 1:5)", "cell": {"name": "cell 6, site 99", "atoms_with_no_defect": "In12 Zn60 O78", "side_Å": 12.22, "film's_density_g/cm³": 5.92}, "charge": "0", "metals_about_the_vacant_site_in_the_perfect_film": "InZn3", "atoms_within_4_Å_of_the_defect_or_described_below,_by_their_numbers_in_this_cell,_xyz_in_Å": "the vacant site: 0.00 0.00 0.00; Zn 55: -0.46 -1.16 0.35; Zn 22: -0.62 1.25 0.57; Zn 36: -0.68 -0.18 -2.00; In 3: 2.31 1.23 -0.29; O 134: 0.71 2.52 -0.38; O 129: -1.70 -1.71 -1.11; O 148: 0.63 -2.56 1.05; O 124: 2.54 -0.63 -1.15; O 96: 2.41 0.28 1.65; O 145: -0.36 1.61 2.49; O 130: -0.98 1.68 -2.45; O 106: -2.29 2.21 0.45; O 146: 0.62 -1.34 -2.91; In 9: 2.72 -1.76 0.95; Zn 54: 1.18 0.59 3.12; Zn 37: 2.07 -2.38 -1.91; Zn 69: 0.68 2.71 -2.45; Zn 19: 0.06 -2.57 2.97; Zn 25: 2.27 -0.17 -3.23; Zn 26: -2.25 2.99 -1.30", "about_this_form": ["In r²SCAN this form's highest filled level lies 0.3 to 0.7 eV under the conduction edge. ", "The perfect film here is a lower form of the cell, to which the search for this defect led, though the drawn atoms are the first form's.", "The film doesn't go back once this defect is undone, so its changes include a lasting rearrangement."], "atoms": [{"line": "O 1s of atom 148", "is": "the most changed O within 4 Å", "neighbours_(and_how_many_O_each_metal_has)": "Zn at 1.91 Å (2 O), Zn at 2.00 Å (4 O), Zn at 2.09 Å (4 O), In at 2.24 Å (6 O)", "from_the_defect_Å": 2.84, "in_the_perfect_film": "Zn at 1.96 Å (4 O), Zn at 2.03 Å (4 O), Zn at 2.03 Å (4 O), In at 2.16 Å (5 O)", "moved_from_there_Å": 0.23, "initial-state_shift_in_r²SCAN_eV": 0.33, "of_which_the_change_from_the_perfect_film_eV": 0.39, "shift_with_the_hole_eV": {"r²SCAN": 0.19, "LAK": 0.2, "HSE06": 0.18}}, {"line": "Zn 2p of atom 55", "is": "a metal with a share of the trapped electrons", "neighbours": "O at 1.91 and 1.99 Å; nearest metal Zn at 2.43 Å", "from_the_defect_Å": 1.3, "in_the_perfect_film": "O at 1.96, 1.97, 2.00 and 2.05 Å; nearest metal Zn at 2.77 Å", "moved_from_there_Å": 0.7, "s_electrons_gained_in_r²SCAN": 0.15, "initial-state_shift_in_r²SCAN_eV": 1.19, "of_which_the_change_from_the_perfect_film_eV": 1.13, "shift_with_the_hole_eV": {"r²SCAN": 0.41, "LAK": 0.38, "HSE06": 0.4}}, {"line": "Zn 2p of atom 22", "is": "a metal with a share of the trapped electrons", "neighbours": "O at 1.93, 1.98 and 2.07 Å; nearest metal Zn at 2.43 Å", "from_the_defect_Å": 1.5, "in_the_perfect_film": "O at 1.89, 1.94, 1.94 and 2.03 Å; nearest metal Zn at 2.84 Å", "moved_from_there_Å": 0.45, "s_electrons_gained_in_r²SCAN": 0.06, "initial-state_shift_in_r²SCAN_eV": 0.5, "of_which_the_change_from_the_perfect_film_eV": 0.74, "shift_with_the_hole_eV": {"r²SCAN": -0.23, "LAK": -0.28, "HSE06": -0.28}}], "other_atoms_within_4_Å": {"columns": "the atom (and its neighbours), its distance from the defect in Å, its initial-state shift in r²SCAN, and the change in that from the perfect film, in eV", "rows": ["Zn 36 (3 O, was 4 O) 2.11 1.13 0.89", "In 3 (4 O, was 5 O) 2.63 0.63 0.42", "O 134 (InZn3) 2.64 0.71 0.30", "O 129 (Zn4) 2.65 0.36 0.16", "O 124 (In2Zn2, was InZn3) 2.86 -0.12 0.03", "O 96 (In2Zn2) 2.93 0.40 0.09", "O 145 (InZn3) 2.99 -0.10 -0.14", "O 130 (Zn4) 3.13 0.21 0.18", "O 106 (InZn2) 3.22 -0.18 -0.19", "O 146 (Zn4) 3.26 0.35 0.18", "In 9 (6 O, was 5 O) 3.38 0.01 0.05", "Zn 54 (4 O) 3.38 -0.22 -0.06", "Zn 37 (4 O) 3.69 0.33 0.24", "Zn 69 (4 O) 3.72 0.28 0.14", "Zn 19 (4 O) 3.93 -0.40 -0.26", "Zn 25 (4 O) 3.95 0.12 0.23", "Zn 26 (4 O) 3.97 -0.10 0.05"]}, "initial-state_shifts_in_r²SCAN_of_the_cell's_77_O": {"mean_change_from_the_perfect_film_of_the_9_within_4_Å_eV": 0.11, "greatest_eV": {"here": 0.71, "at_the_same_sites_in_the_perfect_film": 0.7}, "number_over_+0.8_eV": {"here": 0, "at_the_same_sites_in_the_perfect_film": 0}}, "mean_seconds_for_one_hole_on_16_vCPUs,_with_the_last_two_starting_from_r²SCAN's_orbitals": {"the start in PBEsol": 142, "r²SCAN": 252, "LAK": 343, "HSE06": 1710}, "run_times": ["r²SCAN ground state, with core levels and field gradients, in VASP, 2 runs (149 to 150 atoms): 358 to 406 s each on 16 vCPUs (AMD EPYC).", "single points with a core hole in r²SCAN, then LAK, then HSE06, in VASP, 3 runs (149 atoms): 2,142 to 2,680 s each on 16 vCPUs (AMD EPYC, Intel Xeon).", "LAK ground state, with core levels and field gradients, in VASP (149 atoms): 505 s on 16 vCPUs (AMD EPYC).", "HSE06 ground state, with core levels and field gradients, in VASP (149 atoms): 1,567 s on 16 vCPUs (Intel Xeon)."]}